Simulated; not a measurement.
{"formula": "C11H10Cu2I2N2S", "space_group": "P-1", "property": "electric field gradients and quadrupole couplings", "method": {"name": "r²SCAN+rVV10", "program": "dft", "known_error": "In our tests on 74 crystals, 83 quadrupole couplings of various elements lay typically 10% from the measured ones, and within 25% four times in five, though small ones can be far off."}, "notes": ["The gradients are for atoms at rest. Vzz is the tensor's principal value of largest size. A coupling is the size of eQVzz/h, for the isotope's tabulated quadrupole moment Q (Stone, IAEA, INDC(NDS)-0833, 2021). A site's number counts its element's sites in the structure's order.", "Spin–orbit coupling is left out, which can move the gradients at and beside I. In our tests it moved some heavy elements' by next to nothing, and Bi's in Bi₂Se₃ by over half.", "Our tests had no ²H, and no ¹⁴N in a molecule. Where water or a CH₃, NH₃ or NH₄ group turns, a measured coupling is an average, and can be far smaller.", "The remaining notes are on the crystal's structure and ground state.", "r²SCAN binds monovalent Cu in halides too weakly against divalent Cu and the metal, by 0.3 to 0.5 eV for each Cu atom in our tests against measurement. So it makes the real CuCl, CuBr and CuI unstable, and halides with less Cu too stable.", "r²SCAN+rVV10 puts Cu's and Ag's filled d levels too high, so such a compound's gap is typically 0.6 to 1.1 eV too narrow, and can close."], "caution": "Some of these results are doubtful; see the notes after them.", "structure": {"cell": {"a": 7.62, "b": 8.358, "c": 11.757, "alpha": 93.45, "beta": 91.34, "gamma": 109.84}, "sites": [["N", "2i", 0.1274, 0.4238, 0.3769], ["N", "2i", 0.2003, 0.22, 0.1219], ["H", "2i", 0.0173, 0.297, 0.0259], ["H", "2i", 0.0209, 0.1927, 0.4487], ["H", "2i", 0.0929, 0.888, 0.2863], ["H", "2i", 0.1167, 0.3822, 0.7706], ["H", "2i", 0.2057, 0.6509, 0.2997], ["H", "2i", 0.2273, 0.1561, 0.7989], ["H", "2i", 0.2631, 0.9471, 0.9321], ["H", "2i", 0.3068, 0.856, 0.6078], ["H", "2i", 0.4131, 0.0735, 0.3179], ["H", "2i", 0.4937, 0.0875, 0.1757], ["Cu", "2i", 0.3916, 0.4476, 0.4122], ["Cu", "2i", 0.4302, 0.4095, 0.0804], ["C", "2i", 0.0155, 0.715, 0.5991], ["C", "2i", 0.0283, 0.2005, 0.0805], ["C", "2i", 0.0704, 0.9719, 0.2251], ["C", "2i", 0.0872, 0.541, 0.3181], ["C", "2i", 0.092, 0.4769, 0.7199], ["C", "2i", 0.1064, 0.0512, 0.8212], ["C", "2i", 0.1275, 0.9344, 0.8945], ["C", "2i", 0.1994, 0.7423, 0.6319], ["C", "2i", 0.2212, 0.1073, 0.1936], ["C", "2i", 0.239, 0.6212, 0.6943], ["C", "2i", 0.4156, 0.1348, 0.2383], ["S", "2i", 0.4671, 0.6352, 0.7374], ["I", "2i", 0.3738, 0.6939, 0.0658], ["I", "2i", 0.3974, 0.2275, 0.563]], "relaxed_in": "r²SCAN+rVV10", "starting_structure": "a measured one from the Crystallography Open Database"}, "values": {"sites": {"N1": {"Vzz_1e21_V_per_m2": -6.35, "asymmetry": 0.14, "isotope": "14N", "quadrupole_coupling_size_MHz": 3.14, "highest_NQR_line_MHz": 2.47}, "N2": {"Vzz_1e21_V_per_m2": -6.59, "asymmetry": 0.13, "isotope": "14N", "quadrupole_coupling_size_MHz": 3.26, "highest_NQR_line_MHz": 2.55}, "H1": {"Vzz_1e21_V_per_m2": 2.77, "asymmetry": 0.07, "isotope": "2H", "quadrupole_coupling_size_MHz": 0.191, "highest_NQR_line_MHz": 0.147}, "H2": {"Vzz_1e21_V_per_m2": 2.76, "asymmetry": 0.07, "isotope": "2H", "quadrupole_coupling_size_MHz": 0.191, "highest_NQR_line_MHz": 0.146}, "H3": {"Vzz_1e21_V_per_m2": 2.88, "asymmetry": 0.07, "isotope": "2H", "quadrupole_coupling_size_MHz": 0.199, "highest_NQR_line_MHz": 0.153}, "H4": {"Vzz_1e21_V_per_m2": 2.9, "asymmetry": 0.08, "isotope": "2H", "quadrupole_coupling_size_MHz": 0.2, "highest_NQR_line_MHz": 0.154}, "H5": {"Vzz_1e21_V_per_m2": 2.77, "asymmetry": 0.09, "isotope": "2H", "quadrupole_coupling_size_MHz": 0.191, "highest_NQR_line_MHz": 0.148}, "H6": {"Vzz_1e21_V_per_m2": 2.78, "asymmetry": 0.05, "isotope": "2H", "quadrupole_coupling_size_MHz": 0.192, "highest_NQR_line_MHz": 0.146}, "H7": {"Vzz_1e21_V_per_m2": 2.85, "asymmetry": 0.04, "isotope": "2H", "quadrupole_coupling_size_MHz": 0.197, "highest_NQR_line_MHz": 0.15}, "H8": {"Vzz_1e21_V_per_m2": 2.85, "asymmetry": 0.09, "isotope": "2H", "quadrupole_coupling_size_MHz": 0.197, "highest_NQR_line_MHz": 0.152}, "H9": {"Vzz_1e21_V_per_m2": 2.67, "asymmetry": 0.05, "isotope": "2H", "quadrupole_coupling_size_MHz": 0.185, "highest_NQR_line_MHz": 0.141}, "H10": {"Vzz_1e21_V_per_m2": 2.67, "asymmetry": 0.03, "isotope": "2H", "quadrupole_coupling_size_MHz": 0.185, "highest_NQR_line_MHz": 0.14}, "Cu1": {"Vzz_1e21_V_per_m2": -4.84, "asymmetry": 0.62, "Vzz_axis": "towards a neighbouring N", "isotope": "63Cu", "quadrupole_coupling_size_MHz": 25.8, "highest_NQR_line_MHz": 13.7}, "Cu2": {"Vzz_1e21_V_per_m2": -4.3, "asymmetry": 0.83, "Vzz_axis": "towards a neighbouring N", "isotope": "63Cu", "quadrupole_coupling_size_MHz": 22.9, "highest_NQR_line_MHz": 12.7}, "C1": {"Vzz_1e21_V_per_m2": 2.91, "asymmetry": 0.85}, "C2": {"Vzz_1e21_V_per_m2": 3.06, "asymmetry": 0.88}, "C3": {"Vzz_1e21_V_per_m2": 2.68, "asymmetry": 0.2}, "C4": {"Vzz_1e21_V_per_m2": 2.92, "asymmetry": 0.87}, "C5": {"Vzz_1e21_V_per_m2": 2.54, "asymmetry": 0.18}, "C6": {"Vzz_1e21_V_per_m2": 3.97, "asymmetry": 0.05}, "C7": {"Vzz_1e21_V_per_m2": 3.08, "asymmetry": 0.03}, "C8": {"Vzz_1e21_V_per_m2": 2.68, "asymmetry": 0.25}, "C9": {"Vzz_1e21_V_per_m2": 2.32, "asymmetry": 0.83}, "C10": {"Vzz_1e21_V_per_m2": -2.85, "asymmetry": 0.42}, "C11": {"Vzz_1e21_V_per_m2": 2.84, "asymmetry": 0.38}, "S": {"Vzz_1e21_V_per_m2": -19.2, "asymmetry": 0.72, "isotope": "33S", "quadrupole_coupling_size_MHz": 32.2, "highest_NQR_line_MHz": 17.5}, "I1": {"Vzz_1e21_V_per_m2": 34.8, "asymmetry": 0.41, "isotope": "127I", "quadrupole_coupling_size_MHz": 578, "highest_NQR_line_MHz": 168}, "I2": {"Vzz_1e21_V_per_m2": 32.0, "asymmetry": 0.45, "isotope": "127I", "quadrupole_coupling_size_MHz": 532, "highest_NQR_line_MHz": 154}}}, "ground_state": {"method": "r²SCAN+rVV10", "program": "dft", "energy_above_hull_meV_per_atom": 224, "magnetic_order": "none"}, "notes_on_the_results": {"notes": ["By Löwdin's projections, Cu1's d orbitals hold 9.80 electrons, and dxy + dx²−y² − (dxz + dyz)/2 − dz² is +0.04, with z along the axis of Vzz; Cu2's d orbitals hold 9.82 electrons, and dxy + dx²−y² − (dxz + dyz)/2 − dz² is +0.03, with z along the axis of Vzz. These counts move charge from anions to cations, so they compare only between sites with like neighbours, and to about 0.03 electron. A positive imbalance makes Vzz more positive, but uneven p orbitals, which aren't counted, often outweigh it.", "Where the asymmetry is near 1, Vzz's sign and axis say little."]}, "run_times": {"this_property": ["r²SCAN+rVV10 single point with electric field gradients (56 atoms, 60 k-points): 43 s on 16 vCPUs (AMD EPYC).", "r²SCAN+rVV10 single point (56 atoms, 60 k-points): 70 s on 16 vCPUs (AMD EPYC).", "Together these used 30 vCPU-minutes."]}}